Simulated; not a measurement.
{"formula": "Mo2Fe3Si", "space_group": "P6_3/mmc", "property": "orbital make-up of the electronic states", "method": {"name": "r²SCAN, with Löwdin's projections of the states", "program": "our DFT code", "known_error": "In our tests on 61 crystals, our DFT code and VASP agreed within 0.05 eV on a centre and 1 point on a share nine times in ten, but another choice of orbitals often changes a share by 10 to 60% of itself, and typically moves a centre by 0.1 eV, or by 0.3 for an early metal's d and 0.7 for a metal's p."}, "notes": ["Our DFT code projects the states on free atoms' orbitals, made orthogonal by Löwdin's method, and our own script averages over energy, so counts and shares are approximate.", "A shell's centre is the mean energy of the middle 80% of its filled states, over all its element's atoms, and its marks are the means around their 10% and 90% points. Its count includes its share of the bonds, so a formally empty shell has one too.", "Energies are from the Fermi level, and states are counted down to −12 eV, or −17 for Mo 4d and Si 3p. A shell may have gaps between its marks, so its centre is a mean and needn't be a level. Weight in a distant band can pull a mark far out, and the centre too.", "Densities of states are of both spins, and are converged to about 5%, except beside narrow peaks and in dips. Those at the Fermi level are averaged over about 0.1 eV, so beside a steep edge they take in its tail.", "The rest of the states lies in shells that aren't named, such as most elements' outer s, or in no orbital, as between the atoms. Most metals' empty p shells aren't projected on, so their neighbours' counts and shares take in part of that weight.", "The remaining notes are on the crystal's structure and ground state.", "r²SCAN puts the magnetic metals Cr, Fe and Co too low in energy beside many of their compounds, so one that has been made can seem unstable, most of all where that element is among its competing phases.", "r²SCAN can give a metal moments that are too large, or that the real one lacks, and can choose the wrong order."], "values": {"filled_shells": {"Mo 4d": {"electrons_per_atom": 5.4, "centre_eV": -2.62, "lower_mark_eV": -5.3, "upper_mark_eV": -0.7}, "Fe 3d": {"electrons_per_atom": 6.7, "centre_eV": -2.87, "lower_mark_eV": -5.0, "upper_mark_eV": -1.0}, "Si 3p": {"electrons_per_atom": 3.1, "centre_eV": -4.56, "lower_mark_eV": -6.6, "upper_mark_eV": -1.6}}, "states_at_the_fermi_level_per_eV_per_atom": 0.5, "mean_states_per_eV_per_atom_in_ranges_from_the_fermi_level": {"−1.5 to 0 eV": 0.87, "−0.3 to 0 eV": 0.53, "0 to 0.3 eV": 0.57, "0 to 1.5 eV": 0.82}, "shares_at_the_fermi_level_percent": {"Fe 3d": 50, "Mo 4d": 42, "Si 3p": 3, "the rest": 5}, "states_at_the_fermi_level_per_eV_per_atom_of_its_element": {"Mo 4d": 0.63, "Fe 3d": 0.5, "Si 3p": 0.1}}, "structure": {"cell": {"a": 4.73, "c": 7.867}, "sites": [["Mo", "4f", "1/3", "2/3", 0.0635], ["Fe", "6h", 0.8302, 0.6604, 0.25], ["Si", "2a", 0, 0, 0]], "relaxed_in": "r²SCAN", "starting_structure": "a calculated one, made by putting other elements into a structure from the Materials Project or the Crystallography Open Database and relaxing it with the learned potential PET-OMat"}, "ground_state": {"method": "r²SCAN", "program": "our DFT code", "energy_above_hull_meV_per_atom": 23, "magnetic_order": "ferromagnetic"}, "notes_on_the_results": {"notes": ["Within 1.5 eV of the Fermi level the density of states, per eV and atom and averaged over about 0.1 eV, is highest (1.36) at −1.35 eV. Within 1.5 eV of the Fermi level it is lowest (0.50) at the Fermi level."]}, "run_times": {"this_property": ["Our DFT code, r²SCAN single point with density of states (12 atoms, 405 k-points, 2,304-point k-mesh for the density of states, spin-polarised): 38 s on 16 vCPUs (AMD EPYC)."]}}